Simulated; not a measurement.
{"material": "Pmmn Cu₃Sn(001) on I4/mcm CoSn₂(110)", "family": "joints between two conductors", "design": {"substrate": "CoSn2", "film": "Cu3Sn", "fit": 1}, "method": "One abrupt interface between two stoichiometric slabs in vacuum, at 0 K, with the film strained to the substrate. Indices are on the axes of each space group's standard setting. Each crystal was relaxed beforehand in r²SCAN+rVV10 in VASP. The learned potential PET-MAD ranked its faces and endings, and with D3 chose the arrangement, and but for magnetic metals and some other magnets set the film's thinning and inner displacements and each slab's far face, which DFT holds as they are. r²SCAN+rVV10 in our DFT code (PAW, 480 eV, dipole correction) relaxed up to 6 Å on each side of the interface, and the same atoms of each slab alone, for up to three pairs of endings. The values are those of the pair with the highest work of separation less the cost of its two cuts, which is the potential's less what the bare slabs gain in DFT.", "check_against_measurements": {"summary": "The works were compared with published values for 30 pairs. The 6 pairs of solid elements, whose values rest on estimated surface energies, were 0.27 J/m² off (root mean square), but the 24 of a metal on a carbide, nitride or boride, mostly measured as liquid drops and then raised by 28% (the median by which the solid metals' calculated surface energies exceed their liquids' measured surface tensions), were 1.3 J/m² too high on average, and their differences hardly beat predicting none (1.15 against 1.26 J/m²). The work functions of 41 faces, nearly all of elements, were 0.31 eV off, and 0.11 eV too low on average. Works between other compounds, and the distance, are unchecked. About a fifth of the library was added after this comparison: most of its magnets, ordered alloys and semimetals, every crystal of over 24 atoms, and those with Pr, Nd or a noble gas.", "properties": {"work of separation": {"bar": "missed, with an error in a change of 1.18 J/m², against a bar of 0.45 and 1.44 for predicting no change", "least_change_taken_as_resolved": "1.45 J/m²"}, "contact potential": {"bar": "missed, with an error in a change of 0.41 eV, against a bar of 0.30 and 0.82 for predicting no change", "least_change_taken_as_resolved": "0.45 eV"}}}, "warnings": ["Nothing tests how far the two crystals would react in time, or whether this interface could be grown. Other faces, endings or oxygen contents can give very different values."], "substrate": {"formula": "CoSn2", "space_group": "I4/mcm", "lattice_lengths_A": [6.29, 6.29, 5.416], "face": "(110)", "cells_in_the_ending": 1, "outer_planes_before_relaxing": "Sn, Co₂ at 0.7 Å, Sn at 1.5 Å, Sn₂ at 3.0 Å", "on_the_relaxed_bare_face": "each element's outermost atom lies at a depth of 0.0 Å for Sn and 1.0 Å for Co", "bare_work_function_eV": 4.47}, "film": {"formula": "Cu3Sn", "space_group": "Pmmn", "lattice_lengths_A": [4.282, 5.459, 4.757], "face": "(001)", "cells_in_the_ending": 1, "outer_planes_before_relaxing": "CuSn, Cu₂ at 0.9 Å, Cu₂ at 2.4 Å", "on_the_relaxed_bare_face": "each element's outermost atom lies at a depth of 0.0 Å for Sn and 0.4 Å for Cu", "note": "The lattice lengths are the unstrained crystal's, and the bare levels the strained film's.", "bare_work_function_eV": 4.6}, "fit": "2 cells of Cu₃Sn(001) on 2 of CoSn₂(110), with [010] along [001], in 48.2 Å² and 84 atoms; the film is strained by +3.9% and −0.8% in the plane and −1.6% along its normal", "values": {"work_of_separation_J_per_m2": 2.09, "shortest_distance_across_A": 2.66, "contact_potential_eV": 0.13}, "standard_errors": {}, "definitions": {"work_of_separation_J_per_m2": "The energy to part the interface into two relaxed slabs, with the film still strained.", "shortest_distance_across_A": "The shortest distance between an atom of the substrate and one of the film.", "contact_potential_eV": "The film's work function less the substrate's, on the bare faces that join."}, "search": ["the learned potential PET-MAD, with D3's dispersion, relaxed 30 placings of 3 pairs of endings, and has a work of separation of 2.21 J/m² for this one", "CoSn₂ ends, before relaxing and in one cell of its face, in Sn, Co₂ at 0.7 Å, Sn at 1.5 Å, Sn₂ at 3.0 Å", "Cu₃Sn ends, before relaxing and in one cell of its face, in CuSn, Cu₂ at 0.9 Å, Cu₂ at 2.4 Å"], "other_endings": ["in the same DFT with CoSn₂ ending in Sn, Sn at 1.5 Å, Co₂ at 2.2 Å, Sn at 3.0 Å (the cut goes through a plane of Sn₂, and leaves it partly filled, with Sn), which ranks 0.44 J/m² behind: contact potential +0.20 eV and work of separation 1.61 J/m², with a bare work function of 4.39 eV for CoSn₂ and Cu–Sn nearest across (its joined cell's furthest atom, of Sn, moved 2.93 Å; less sure, for a rearranged joined cell and a rearranged bare slab)", "in the same DFT with CoSn₂ ending in Sn₂, Sn at 1.5 Å, Co₂ at 2.2 Å, Sn at 3.0 Å, which ranks 0.84 J/m² behind: contact potential +0.12 eV and work of separation 1.26 J/m², with a bare work function of 4.47 eV for CoSn₂ and Cu–Sn nearest across (its joined cell's furthest atom, of Sn, moved 0.47 Å)"], "bonding": "shortest distance across 2.66 Å (Sn–Co, the film's atom first); contacts within 1.17 times their covalent radii and 0.7 Å of both atoms' shortest: Sn–Co 8.3 per nm² at 2.66 Å, Cu–Co 8.3 per nm² at 2.69–2.70 Å, Cu–Sn 12.5 per nm² at 2.73–2.77 Å, Sn–Sn 4.2 per nm² at 2.92 Å", "structure": {"cell_A": [[2.816, 4.626, 0.0], [-7.598, 4.626, 0.0], [0.0, 0.0, 40.32]], "symbols": "Sn Sn Sn Co Co Sn Sn Sn Sn Co Co Sn Sn Sn Sn Co Co Sn Sn Sn Sn Co Co Sn Sn Sn Sn Co Co Sn Sn Sn Sn Co Co Sn Sn Cu Cu Cu Cu Cu Cu Sn Sn Cu Cu Cu Cu Cu Cu Sn Sn Cu Cu Cu Cu Cu Cu Sn Sn Cu Cu Cu Cu Cu Cu Sn Sn Cu Cu Cu Cu Cu Cu Sn Sn Cu Cu Cu Cu Cu Cu Sn", "substrate_atoms": 36, "positions_from_the_learned_potential_A": [[-5.6, 6.59, 7.25], [-2.97, 4.99, 7.25], [-0.49, 3.47, 8.67], [2.11, 3.47, 9.56], [-6.89, 5.78, 9.56], [-4.29, 5.78, 10.19], [-1.75, 4.23, 11.7], [0.76, 2.71, 11.7], [-4.29, 5.78, 13.18], [0.7, 1.16, 13.92], [-5.49, 8.1, 13.92], [-0.49, 3.47, 14.72], [-5.55, 6.55, 16.11], [-3.04, 5.02, 16.11], [-0.49, 3.47, 17.8], [-5.46, 8.08, 18.25], [-6.87, 5.77, 18.26], [-4.29, 5.78, 19.13], [-3.21, 1.96, 7.25], [-0.58, 0.36, 7.25], [-5.7, 3.47, 8.67], [-3.09, 3.47, 9.56], [-1.68, 5.78, 9.56], [-1.9, 1.16, 10.19], [-4.14, 8.86, 11.7], [-1.63, 7.33, 11.7], [0.92, 5.78, 13.18], [-1.69, 5.78, 13.92], [-3.09, 3.47, 13.92], [-2.88, 8.09, 14.68], [-0.35, 6.55, 16.1], [2.18, 5.01, 16.1], [-2.88, 8.1, 17.64], [-3.12, 3.48, 18.25], [-1.71, 5.79, 18.25], [-1.9, 1.16, 18.96], [-0.5, 3.47, 33.07], [-1.9, 1.16, 32.7], [0.7, 1.15, 32.21], [2.12, 3.48, 32.21], [-1.18, 2.35, 30.65], [0.19, 4.6, 30.66], [1.4, 2.32, 30.05], [2.81, 4.63, 29.87], [-0.5, 3.48, 28.35], [-1.9, 1.16, 28.21], [0.7, 1.17, 27.52], [2.11, 3.47, 27.52], [-1.2, 2.32, 26.02], [0.21, 4.64, 26.02], [1.39, 2.33, 25.35], [-0.01, 0.01, 25.21], [-0.49, 3.46, 23.65], [0.91, 5.78, 23.57], [0.69, 1.18, 22.85], [2.08, 3.47, 22.86], [-1.21, 2.28, 21.36], [0.22, 4.65, 21.36], [1.32, 2.37, 20.58], [-4.58, 9.13, 20.55], [-4.29, 5.78, 33.07], [-5.7, 3.47, 32.7], [-3.1, 3.46, 32.21], [-1.68, 5.79, 32.21], [-4.98, 4.66, 30.65], [-3.61, 6.91, 30.66], [-2.4, 4.63, 30.05], [-0.99, 6.94, 29.87], [-4.3, 5.79, 28.35], [-5.7, 3.47, 28.21], [-3.1, 3.48, 27.52], [-1.69, 5.78, 27.52], [-5.0, 4.63, 26.02], [-3.59, 6.95, 26.02], [-2.37, 4.61, 25.35], [-3.8, 2.32, 25.21], [-4.29, 5.78, 23.77], [-2.9, 8.1, 23.61], [-3.06, 3.46, 22.84], [-1.67, 5.75, 22.85], [-4.96, 4.68, 21.52], [-3.63, 6.87, 21.52], [-2.3, 4.56, 20.58], [-1.2, 7.06, 20.54]], "relaxed_positions_A": [[-5.6, 6.59, 7.25], [-2.97, 4.99, 7.25], [-0.49, 3.47, 8.67], [2.11, 3.47, 9.56], [-6.89, 5.78, 9.56], [-4.29, 5.78, 10.19], [-1.75, 4.23, 11.7], [0.76, 2.71, 11.7], [-4.29, 5.78, 13.18], [0.7, 1.16, 13.92], [-5.49, 8.1, 13.92], [-0.49, 3.47, 14.74], [-5.55, 6.55, 16.12], [-3.03, 5.01, 16.12], [-0.49, 3.47, 17.8], [-5.47, 8.09, 18.28], [-6.88, 5.77, 18.28], [-4.29, 5.78, 19.17], [-3.21, 1.96, 7.25], [-0.58, 0.36, 7.25], [-5.7, 3.47, 8.67], [-3.09, 3.47, 9.56], [-1.68, 5.78, 9.56], [-1.9, 1.16, 10.19], [-4.14, 8.86, 11.7], [-1.63, 7.33, 11.7], [0.92, 5.78, 13.18], [-1.69, 5.78, 13.92], [-3.09, 3.47, 13.92], [-2.88, 8.1, 14.69], [-0.36, 6.56, 16.11], [2.19, 5.01, 16.11], [-2.88, 8.09, 17.67], [-3.11, 3.48, 18.28], [-1.7, 5.79, 18.28], [-1.9, 1.16, 18.99], [-0.49, 3.47, 33.17], [-1.9, 1.15, 32.8], [0.7, 1.15, 32.31], [2.12, 3.47, 32.31], [-1.18, 2.34, 30.75], [0.19, 4.59, 30.75], [1.4, 2.31, 30.14], [2.82, 4.62, 29.97], [-0.49, 3.47, 28.44], [-1.9, 1.16, 28.31], [0.71, 1.16, 27.62], [2.11, 3.46, 27.62], [-1.2, 2.31, 26.12], [0.21, 4.63, 26.12], [1.38, 2.33, 25.46], [-0.01, 0.0, 25.26], [-0.49, 3.47, 23.73], [0.92, 5.78, 23.62], [0.69, 1.18, 22.87], [2.08, 3.47, 22.87], [-1.2, 2.3, 21.42], [0.22, 4.64, 21.42], [1.31, 2.37, 20.6], [-4.58, 9.13, 20.56], [-4.29, 5.78, 33.17], [-5.69, 3.47, 32.8], [-3.1, 3.46, 32.31], [-1.68, 5.78, 32.31], [-4.98, 4.66, 30.75], [-3.61, 6.91, 30.75], [-2.39, 4.62, 30.14], [-0.98, 6.94, 29.97], [-4.29, 5.78, 28.44], [-5.7, 3.47, 28.31], [-3.09, 3.47, 27.62], [-1.69, 5.78, 27.62], [-5.0, 4.62, 26.12], [-3.59, 6.94, 26.12], [-2.37, 4.61, 25.46], [-3.79, 2.31, 25.26], [-4.29, 5.78, 23.84], [-2.88, 8.09, 23.69], [-3.06, 3.46, 22.87], [-1.67, 5.75, 22.87], [-4.96, 4.68, 21.58], [-3.62, 6.88, 21.58], [-2.29, 4.56, 20.6], [-1.19, 7.06, 20.56]], "largest_force_eV_per_A": 0.016}, "run_times": ["structure search with the learned potential PET-MAD and D3 (84 atoms): 156 s on 16 vCPUs (AMD EPYC).", "r²SCAN+rVV10 relaxation of a slab in our DFT code, 7 runs (36 to 84 atoms): 53 to 265 s each on 16 vCPUs (AMD EPYC, Intel Xeon).", "r²SCAN+rVV10 single point of a slab in our DFT code, 7 runs (36 to 84 atoms): 37 to 287 s each on 16 vCPUs (AMD EPYC, Intel Xeon)."]}